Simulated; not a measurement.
{"formula": "HgIn4P4S", "space_group": "R3m", "property": "point defect", "of": {"defect": "Ni on In's site", "site": ["In", "3a", 0, 0, 0.3976]}, "method": {"name": "r²SCAN+rVV10 supercell at one k-point, searched from several starting structures in PBEsol, corrected for its size, and set against HSE06's band edges", "program": "VASP 6.6.1, with our DFT code for the band edges and the permittivity, and pydefect 0.10.1 for the correction", "known_error": "Twenty-nine levels of Ti to Cu, nearly all in tetrahedral semiconductors, were 0.2 eV from measured ones on average, but both in gaps of over 3.5 eV were 0.8 too high; formation energies were 0.5 eV off for Schottky and Frenkel pairs, nearly all in halides, and a like calculation of neutral oxygen vacancies was 0.8 eV off."}, "notes": ["Charges from +1 to −3 were calculated, in a supercell of 70 atoms whose images lie 11.0 Å apart. There, at one mean-value k-point, away from Γ, VASP relaxed 26 defect structures with PBEsol, and then, with r²SCAN+rVV10, the best at each charge that the defect held. A relaxation stops, often at its first step in the second functional, once it is predicted to gain under 4 meV more in the first or 8 meV in the second, and that gain is counted. One that runs out of steps may have up to 50 meV left. The size correction (after Kumagai and Oba) uses a static permittivity of 13.1 to 15.1 by axis. Of three sites it is on the one that is lowest at a charge of −1, by 0.03 and 0.04 eV in PBEsol. Its other charges were started only there, and on another site its levels may differ. Of the four sites that In has, only three were calculated.", "The remaining notes are on the crystal's structure and ground state.", "Without spin–orbit coupling, a narrow gap in r²SCAN+rVV10 of a compound of Sb, Te, Hg or Tl can be too wide as well as too narrow."], "caution": "Some of these results are doubtful; see the notes after them.", "structure": {"cell": {"a": 4.158, "c": 51.099}, "sites": [["Hg", "3a", 0, 0, 0], ["In", "3a", 0, 0, 0.1974], ["In", "3a", 0, 0, 0.3976], ["In", "3a", 0, 0, 0.5969], ["In", "3a", 0, 0, 0.7975], ["P", "3a", 0, 0, 0.0481], ["P", "3a", 0, 0, 0.2474], ["P", "3a", 0, 0, 0.4477], ["P", "3a", 0, 0, 0.8475], ["S", "3a", 0, 0, 0.6455]], "relaxed_in": "r²SCAN+rVV10", "starting_structure": "a calculated one, made by putting other elements into a structure from the Materials Project or the Crystallography Open Database and relaxing it with the learned potential PET-OMat"}, "values": {"host_band_gap_eV": 1.17, "stable_charges": [1, 0, -1], "transition_levels": [{"charges": "+1/0", "above_valence_band_eV": 0.19, "below_conduction_band_eV": 0.98}, {"charges": "0/-1", "above_valence_band_eV": 0.57, "below_conduction_band_eV": 0.6}], "formation_energy_with_fermi_level_at_valence_band_top_eV": {"+1": 2.21, "0": 2.39, "-1": 2.96, "-2": 4.23, "-3": 6.12}, "formation_energy_with_fermi_level_in_mid_gap_eV": 2.38, "growth_for_these_energies": {"favours_the_defect": "most", "chemical_potentials_from_elements_at_0_K_eV": {"Ni": -1.38, "In": -0.7}, "in_equilibrium_with": ["the phases into which the crystal would decompose, in its place", "elemental P", "solid InP from the Materials Project", "solid NiP₃ from the Materials Project"]}, "unpaired_electrons": {"+1": 2, "0": null, "-1": 2}, "capture_of_a_carrier": {"charge_before": 0, "captures": "electron", "zero_phonon_line_eV": 0.6, "relaxation_energy_eV": 0.23, "mean_phonon_energy_meV": 29, "huang_rhys_factor": 7.9, "classical_barrier_to_nonradiative_capture_eV": 0.15, "emission_peak_if_radiative_eV": 0.37, "emission_width_at_300_K_eV": 0.27}}, "ground_state": {"method": "r²SCAN+rVV10", "program": "our DFT code", "energy_above_hull_meV_per_atom": 26, "magnetic_order": "none"}, "notes_on_the_results": {"notes": ["Aligned by the mean electrostatic potential, HSE06's valence-band top lies 0.24 eV below r²SCAN+rVV10's, and its conduction-band bottom 0.16 eV above r²SCAN+rVV10's, whose gap is 0.77 eV with the supercell's settings. These values leave out spin–orbit coupling, which narrows the ground state's gap by 0.04 eV. Unless it is said below, a deep level stays put while those edges move, so its depth changes by that edge's shift.", "At a charge of −1, with two unpaired electrons and 71% of the atoms' spin on one Ni, it has 4 P at 2.28 Å, where In had 4 P at 2.54 Å. At a charge of 0, with three unpaired electrons and 57% of the atoms' spin on one Ni, it has 4 P at 2.25 Å, where In had 4 P at 2.54 Å. At a charge of +1, with two unpaired electrons and 61% of the atoms' spin on one Ni, it has 4 P at 2.23 Å, where In had 4 P at 2.54 Å.", "These energies put the crystal 26 meV per atom above its competing phases of other formulas, which is within the functional's error, so it is taken as level with them, which narrows the chemical potentials' range or fixes them.", "At a charge of 0 the defect can capture an electron from the conduction-band bottom, which frees 0.60 eV. The atoms then move, by 2.6 amu^½ Å in mass-weighted distance, and give 0.23 eV to phonons, so the emission peaks at 0.37 eV. Of that relaxation, 0.07 eV is the correction for the cell's size, mostly for the ions' polarisation beyond it. The motion and its forces are only those within the cell. By the forces that set off that motion, the phonons' mean energy is 29 meV, and so the Huang–Rhys factor is 7.9. That makes the band 0.19 eV wide at half its height in the cold, and 0.27 eV at 300 K. The two states' parabolas cross 0.15 eV up, which is the classical barrier to capture without light. Any error in HSE06's gap passes into these energies. Stiff modes rule the phonons' mean energy, so the Huang–Rhys factor is a lower bound. This isn't the light of a transition within Ni's own d or f shells, which wasn't calculated. In our tests in GaN, this method's emission peaks were 0.15 to 0.9 eV too low.", "Where Ni has a partly filled d or f shell, its levels are less sure, since r²SCAN misplaces such a shell. The spin isn't settled, since with one unpaired electron the charge of 0 lies only about 0.09 eV higher than with three.", "The level (+1/0) lies inside r²SCAN's own valence band, and would leave the gap if it moved with that edge to HSE06's. Only the nearest neighbours are listed, so longer bonds may be left out."]}, "run_times": {"this_property": ["Our DFT code, r²SCAN single point, 2 runs (10 atoms): 12 s (49 k-points) and 19 s (196 k-points) on 4 vCPUs (AMD EPYC).", "Our DFT code, r²SCAN single point with band energies, 2 runs (10 atoms, 121 k-points): 11 s (bands at 3 k-points) and 28 s (bands at 72 k-points) on 4 vCPUs (AMD EPYC).", "Our DFT code, HSE06 single point with band energies (10 atoms, 100 k-points, bands at 1 k-point): 29 min on 16 vCPUs (AMD EPYC).", "Our DFT code, r²SCAN single point with band energies (10 atoms, 100 k-points, bands at 4 k-points): 9 s on 4 vCPUs (AMD EPYC).", "Our DFT code, r²SCAN DFPT Γ-point phonons, permittivity and Born charges with their ground state (10 atoms, 121 k-points, 800-point k-mesh for the density and further k-points of its own for the field's response): 1.8 min on 16 vCPUs (AMD EPYC).", "pydefect, finite-size charge corrections, 29 runs: 2 to 6 s each on 4 vCPUs (Intel Xeon), summing to 95 s.", "Its runs, timed or not, include those on the perfect crystal, and any on an element, but not those behind its hull of competing phases."]}}